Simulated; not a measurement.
{"formula": "RuO2", "space_group": "P4_2/mnm", "property": "plasma frequency and Fermi velocity", "method": {"name": "r²SCAN", "program": "The DFT code and BoltzTraP2 26.3.1", "known_error": "In our tests on 28 metals, its plasma frequencies missed the measured ones by 13% in the median and were mostly too high, most of all in the magnets Fe and FeSn, at 1.7 and 2.6 times the measured."}, "notes": ["BoltzTraP2 interpolated the bands from 511 irreducible k-points. The sums over the Fermi surface are at 300 K, without spin–orbit coupling. The plasma frequency is Drude's, unscreened. All electrons are taken to have one mean free path λ, which isn't calculated. Correlations that make electrons heavier are left out.", "These are the figures of the magnetic order that is given, and can change much with that order.", "The remaining notes are on the crystal's structure and ground state.", "Without a U, r²SCAN can turn an insulating oxide or halide with moments into a metal.", "r²SCAN can give a metal moments that are too large, or that the real one lacks, and can choose the wrong order."], "caution": "The crystal's structure or ground state is in some doubt; see the notes after the results.", "structure": {"cell": {"a": 4.497, "c": 3.11}, "sites": [["Ru", "2a", 0, 0, 0], ["O", "4f", 0.3045, 0.3045, 0]], "relaxed_in": "r²SCAN", "starting_structure": "a measured one from the Crystallography Open Database"}, "values": {"plasma_frequency_eV": 2.77, "rms_fermi_velocity_1e5_m_per_s": 2.85, "resistivity_times_mean_free_path_1e-16_ohm_m2": 19.3, "lowest_plasma_frequency_eV": 2.71, "highest_plasma_frequency_eV": 2.91, "resistivity_times_mean_free_path_along_best_axis_1e-16_ohm_m2": 17.2, "resistivity_times_mean_free_path_along_worst_axis_1e-16_ohm_m2": 20.5}, "measured": ["The measured plasma energy is 3.16 eV, in the basal plane, for light polarised along a, at 10 K and at room temperature, from optical reflectivity, on a single crystal (Wenzel et al., arXiv:2407.11148, 2024).", "Measured: plasma energy 5.22 eV (Drude term of Drude-Lorentz fit, bulk)."], "ground_state": {"method": "r²SCAN", "program": "dft", "energy_above_hull_meV_per_atom": 0, "magnetic_order": "antiferromagnetic"}, "notes_on_the_results": {"notes": ["The plasma frequency is 2.71 eV in the ab plane and 2.91 along c, with a root mean square of 2.77.", "The resistivity times λ is 20.5 × 10⁻¹⁶ Ω m² in the ab plane and 17.2 along c, with a harmonic mean of 19.3.", "The remaining notes are on the crystal's structure and ground state.", "The ground state leaves out spin–orbit coupling, which is strong on Ru, and can change or remove the moments, and with them the order and any gap."]}, "run_times": {"this_property": ["r²SCAN single point with band energies, 3 runs (6 atoms, 1,408 k-points, spin-polarised): from 19 s (bands at 320 k-points) to 30 s (bands at 205 k-points) on 16 vCPUs, summing to 77 s.", "BoltzTraP2, band interpolation and Boltzmann transport, 2 runs (6 atoms, 6 bands): 5 s (205 irreducible k-points) and 6 s (511 irreducible k-points) on 4 vCPUs (AMD EPYC).", "Together these used 21 vCPU-minutes."]}}